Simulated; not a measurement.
{"formula": "Ag3CrF7", "space_group": "Cm", "property": "relaxed structure and formation energy", "method": {"name": "r²SCAN+U (U = 1 eV on Cr)", "program": "dft", "known_error": "On oxides and halides with a U in our tests, it missed measured formation enthalpies by 0.03 eV per atom and volumes by 1% on average. Its competing phases and elements may have used any of our builds. Put on one zero, their energies agreed within 0.13 meV per atom in nine of ten, but about one magnetic run in fifty ended in another state."}, "notes": ["The hull is built from a list of measured and predicted phases of these elements, in the same method. Most of those were relaxed by a learned potential and then loosely by DFT, which in a few left the potential's cell as it was.", "The energies of the metals with a U, and of O₂, F₂ and Cl₂, each have a shift that is fitted to measured formation enthalpies.", "In our tests on fluorides of Cr and Co, the method favoured the metal's higher valence by about 0.2 eV per metal atom, which bears on the energy above the hull.", "The states at the Fermi level are averaged over about 0.1 eV.", "A label such as Ag1 counts that element's sites, in the structure's order.", "The formation energy is relative to fcc Ag, Cr's fitted energy and F₂'s fitted energy.", "r²SCAN+U can choose the wrong magnetic order, or give one to a crystal that really has none."], "caution": "Some of these results are doubtful; see the notes after them.", "values": {"formation_energy_eV_per_atom": -1.896, "energy_above_hull_meV_per_atom": 29, "band_gap_eV": 0.0, "states_at_fermi_level_per_eV_per_atom": 0.14, "unenhanced_sommerfeld_coefficient_mJ_per_K2_per_mol_of_atoms": 0.33, "density_g_per_cm3": 5.68, "volume_Å3_per_atom": 13.51, "magnetic_order": "ferrimagnetic", "kind_of_order_is_decided_in_this_method": true, "net_moment_μB_per_formula_unit": 2.0, "dimensions_of_bonding": 3, "is_polar": true, "nearest_neighbours_Å": {"Cr–F": 1.89, "Ag–F": 2.11}, "neighbours": {"Ag1": "7 F at 2.35 to 2.78 Å", "Ag2": "7 F at 2.11 to 2.54 Å", "Cr": "6 F at 1.89 to 1.94 Å [CrF₆ octahedron, angles 85 to 96°]", "F1, F4 and F5": "1 Cr at 1.89 to 1.92 Å and 3 Ag at 2.33 to 2.78 Å", "F2": "1 Cr at 1.94 Å and 3 Ag (2 at 2.33 and 1 at 2.64 Å)", "F3": "3 Ag (2 at 2.11 and 1 at 2.35 Å)"}, "shortest_distances_of_other_pairs_Å": {"Ag–Ag": 3.21, "Ag–Cr": 3.47}, "lowest_mixture_of_other_formulas": [{"formula": "Ag2CrF5", "space_group": "C2/c", "share_of_atoms": 0.727, "formation_energy_eV_per_atom": -2.145, "structure_is_from": "Alexandria"}, {"formula": "AgF2", "space_group": "Pbca", "share_of_atoms": 0.273, "formation_energy_eV_per_atom": -1.342, "structure_is_from": "the Materials Project"}], "energy_above_that_mixture_meV_per_atom": 29}, "structure": {"cell": {"a": 7.999, "b": 7.411, "c": 5.927, "beta": 122.21}, "sites": [["Ag", "2a", 0, 0, 0], ["Ag", "4b", 0.0055, 0.2529, 0.5635], ["Cr", "2a", 0.5021, 0, 0.0587], ["F", "2a", 0.3536, 0, 0.2243], ["F", "2a", 0.6246, 0, 0.851], ["F", "2a", 0.993, 0, 0.3921], ["F", "4b", 0.1607, 0.3139, 0.2939], ["F", "4b", 0.343, 0.1926, 0.8268]], "relaxed_in": "r²SCAN+U (U = 1 eV on Cr)", "before_relaxation": {"source": "a calculated one from the Alexandria database", "space_group": "Cm", "cell": {"a": 8.232, "b": 7.508, "c": 6.195, "beta": 123.27}, "sites": [["Ag", "2a", 0, 0, 0], ["Ag", "4b", 0.0022, 0.2566, 0.5331], ["Cr", "2a", 0.4964, 0, 0.025], ["F", "2a", 0.3497, 0, 0.1867], ["F", "2a", 0.6163, 0, 0.8194], ["F", "2a", 0.9875, 0, 0.372], ["F", "4b", 0.1549, 0.3111, 0.2595], ["F", "4b", 0.3398, 0.1972, 0.7954]]}}, "notes_on_the_results": {"notes": ["DFT reaches this structure both by itself and after a learned potential has taken the relaxation's first steps. No distortion of lower symmetry was looked for, except any that an order of spins or orbitals brings, so the crystal may be unstable against one.", "Through its 7 F, each Ag shares edges with 6 Ag and 2 Cr, and corners with 2 Ag and 2 Cr. Through its 6 F, Cr shares edges with 6 Ag, and corners with 6 Ag.", "Another structure of this formula, one built by analogy with a form of Ag₂NiCrF₇, in space group Cmmm, lies 29 meV per atom below the crystal. That structure has a formation energy of −1.925 eV per atom and 14.0 Å³ per atom, and is listed with 11 atoms in its primitive cell. On its own mesh of k-points, that structure's gap is zero in r²SCAN+U (a full calculation may find another magnetic order, and a gap that differs by about 1 eV).", "Occupations of the d shells' natural orbitals, out of 1 for each spin, with U = 1 eV on Cr: Cr, majority 0.97, 0.96, 0.94, 0.25 × 2 and minority 0.21, 0.20, 0.09 × 2, 0.08.", "The electrons with a U may settle in several states, and this is the lowest that a search found in this cell.", "Any gap is under 0.05 eV. Its Fermi level lies about 0.2 eV below a gap of about 1.9 eV, with 1 hole between them for every 11 atoms.", "The crystal comes out as a metal with its U, which suits insulators: a U favours moments, and an order of charges or orbitals that would open a gap can be missed."]}, "run_times": {"relaxation_and_ground_state": ["The learned potential PET-OMat, first guess at the structure, which DFT may not use (11 atoms): 9 s on 4 vCPUs (AMD EPYC).", "r²SCAN+U single point, 7 runs (11 atoms): from 13 s (36 k-points, spin-polarised, light settings) to 24 s (60 k-points, spin-polarised) on 4 vCPUs (AMD EPYC), summing to 2.2 min.", "r²SCAN+U single point, 18 runs (spin-polarised): from 9 s (11 atoms, 180 k-points, light settings) to 68 s (22 atoms, 320 k-points) on 16 vCPUs, summing to 7.8 min.", "r²SCAN+U search for the lowest filling of the orbitals, 3 runs (11 atoms, spin-polarised, light settings): from 14 s (3×3×3 k-mesh) to 16 s (18 k-points) on 4 vCPUs (AMD EPYC), summing to 46 s.", "r²SCAN+U relaxation, 6 runs (spin-polarised): from 18 s (11 atoms, 100 k-points, 7 steps) to 40 s (11 atoms, 252 k-points, 8 steps) on 16 vCPUs (AMD EPYC), summing to 2.9 min.", "r²SCAN+U single point with band energies, 2 runs (11 atoms, 640 k-points, spin-polarised): 33 s (bands at 10 k-points) and 58 s (bands at 399 k-points) on 16 vCPUs (AMD EPYC).", "Together these used 3.5 vCPU-hours."]}}